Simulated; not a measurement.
{"formula": "VFe4Pt5", "space_group": "P4/mmm", "property": "magnetic ground state among collinear orders", "method": {"name": "r²SCAN", "program": "dft", "known_error": "On metals of V to Ni other than oxides and halides in our tests, it told rightly whether a magnet has a net moment or is an antiferromagnet in 82 of 96, made strong magnets' net moments 14% too large on average, and gave moments to 13 of 22 that have no magnetic order. Its competing phases and elements may have used any of our builds. Put on one zero, their energies agreed within 0.13 meV per atom in nine of ten, but about one magnetic run in fifty ended in another state."}, "notes": ["The moments are spins alone, and a site's is that within a sphere whose radius is about 0.4 of its atom's shortest bond.", "A label such as Fe1 counts that element's sites, in the structure's order.", "The values with spin–orbit coupling rest on a further run, with no atom moved and the spins started along c. All the others leave it out.", "r²SCAN puts the magnetic metals Cr, Fe and Co too low in energy beside many of their compounds, so one that has been made can seem unstable, most of all where that element is among its competing phases.", "Plain r²SCAN's moments in the antiferromagnetic metals that we tested were about right where the measured ones are large, but 1 to 2 μB too high where those are about 2 μB or less. Plain r²SCAN also gives moments, small or large, to many metals that have no magnetic order."], "caution": "Some of these results are doubtful; see the notes after them.", "structure": {"cell": {"a": 2.722, "c": 18.79}, "sites": [["V", "1a", 0, 0, 0], ["Fe", "2g", 0, 0, 0.2017], ["Fe", "2g", 0, 0, 0.4005], ["Pt", "1d", 0.5, 0.5, 0.5], ["Pt", "2h", 0.5, 0.5, 0.0992], ["Pt", "2h", 0.5, 0.5, 0.3009]], "relaxed_in": "r²SCAN", "starting_structure": "a calculated one from the Alexandria database"}, "values": {"magnetic_order": "antiferromagnetic", "kind_of_order_is_decided_in_this_method": true, "net_moment_μB_per_formula_unit": 0.0, "site_moments_μB": {"Fe1": [3.27, -3.27], "Fe2": [3.28, -3.28], "Pt1": [0.39, -0.39], "Pt2": [0.19, -0.19], "Pt3": [0.39, -0.39]}, "with_spin_orbit": {"sizes_of_spin_moments_μB": {"V": 0.0, "Fe": 3.27, "Pt": {"from": 0.19, "to": 0.38}}, "net_spin_moment_μB_per_formula_unit": 0.0}, "without_it_on_the_same_k_points": {"sizes_of_spin_moments_μB": {"V": 0.23, "Fe": 3.28, "Pt": {"from": 0.2, "to": 0.38}}, "net_spin_moment_μB_per_formula_unit": 0.25}, "list_of_orders": [{"order": "the ground state's order", "energy_meV_per_magnetic_atom": -2.6}, {"order": "spins opposed in half of the Fe1–Fe2 pairs at 3.73 Å and none of the Fe2–Fe2 pairs at 3.74 Å", "energy_meV_per_magnetic_atom": -2.4}, {"order": "parallel spins (0.2 μB on V)", "energy_meV_per_magnetic_atom": 0}, {"order": "spins opposed in all of the V–V pairs at 2.72 Å, all of the Fe1–Fe2 pairs at 3.73 Å, all of the Fe2–Fe2 pairs at 3.74 Å and all of the Fe1–V pairs at 3.79 Å (0.8 μB on V)", "energy_meV_per_magnetic_atom": 121}]}, "ground_state": {"method": "r²SCAN", "program": "dft", "energy_above_hull_meV_per_atom": 33}, "notes_on_the_results": {"notes": ["By their coarse meshes of k-points, the list's energies can be several meV off.", "Spins are parallel out to 7.47 Å, and opposed in all of the Fe1–Fe1 pairs at 7.58 Å and in none at 7.70 Å.", "This is the lowest state found from 29 collinear starts. The list's distances and energies, per Fe, are from rougher runs with fewer k-points, on the structure relaxed from parallel spins. With the two compared states relaxed and with the full k-points, this state lies 4.7 meV per Fe below the state whose large Fe spins are parallel. The list leaves out further states, from +4.4 up."]}}